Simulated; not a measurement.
{"formula": "Rb2SrNpO4", "space_group": "P2/m", "property": "magnetic ordering temperature, exchange couplings and magnons", "method": {"name": "r²SCAN+U (U = 1 eV on Np) fit to collinear orders' energies, with a classical Monte Carlo", "program": "The DFT code and UppASD 6.0.2", "known_error": "Our tests had too few crystals with such spins to give its error."}, "notes": ["These values belong to the calculated collinear order, which may well not be the real one, and another order would have others.", "The couplings are from the energies of collinear orders, with the relaxed crystal held. 16 runs were made, in cells of up to 32 atoms. The k-meshes have 18 to 48 points.", "The Curie–Weiss temperature is much rougher than an ordering temperature, and can have the wrong sign where couplings compete.", "With the same couplings, quantum spins S would have mean-field and Curie–Weiss temperatures (S + 1)/S times as large as these classical ones.", "With a U the couplings and magnons may still be too strong. Classical spins order too low, which can hide that in the temperature.", "The remaining notes are on the crystal's structure and ground state.", "The ground state's moments on neptunium are the spins alone, without the orbital moments that spin–orbit coupling brings. The real moments on neptunium, and their order, may be quite different, or they may vanish.", "With spin–orbit coupling a gap in r²SCAN+U is usually too narrow, so it needn't be nearer the real one than the gap without.", "r²SCAN+U can choose the wrong magnetic order, or give one to a crystal that really has none."], "caution": "Some of these results are doubtful; see the notes after them.", "values": {"curie_temperature_K": null}, "structure": {"cell": {"a": 6.327, "b": 3.639, "c": 6.849, "beta": 108.09}, "sites": [["Rb", "1a", 0, 0, 0], ["Rb", "1e", 0.5, 0.5, 0], ["Sr", "1f", 0, 0.5, 0.5], ["Np", "1g", 0.5, 0, 0.5], ["O", "2m", 0.2653, 0, 0.6784], ["O", "2n", 0.2939, 0.5, 0.3172]], "relaxed_in": "r²SCAN+U (U = 1 eV on Np)", "starting_structure": "a calculated one from the Alexandria database"}, "ground_state": {"method": "r²SCAN+U", "program": "dft", "energy_above_hull_meV_per_atom": 0, "magnetic_order": "ferromagnetic", "kind_of_order_is_decided_in_this_method": false}, "notes_on_the_results": {"notes": ["Because of the f moments of Np, none of the figures below is given as a value.", "They are fitted to E = −Σ J e·e over pairs of unit vectors, so a positive J favours parallel spins. There are 5 couplings, out to 7.3 Å, which take in those of longer bonds. Of the couplings, 3 are too small to tell from none, and taken as none. The fit misses the energies by 0.01 meV per spin, where those energies span 1.6 meV per spin. The spins are Np 3.0 μB, by the orders' net moments. Spin–orbit coupling is left out, and the functional describes the f moments of Np badly, so what follows may be far from the truth. One of the orders lies 0.06 meV per spin below the calculated order.", "The chief couplings in meV, each with the first atom's number of such neighbours: Np–Np +0.76 (2 at 3.64 Å), −0.02 (2 at 6.33 Å).", "All of one atom's couplings add up to: Np +1.47 meV.", "Cooled in UppASD, the model ends in a spiral or canted state, 0.04 meV per spin below this order. That gain is 5.4% of the cooled state's energy. In that state the Np–Np pairs at 6.33 Å that are parallel in this order have a mean cosine of −1.00.", "In a classical Monte Carlo (UppASD) the cooled state orders at 0.96 K, against 6.0 K in mean field. That state isn't the collinear order that was calculated. In one direction its order has next to no stiffness, since its layers or chains are hardly coupled or since couplings cancel, and a lone layer or chain of such spins never quite orders. So the Monte Carlo's figure is only an estimate: the temperature at which the order spreads across the finite sample that was simulated, or across one of its layers. Whether and where the real crystal orders would depend on its anisotropy and on quantum fluctuations, which are left out. The Curie–Weiss temperature is +5.7 K for these classical spins.", "The remaining notes are on the crystal's structure and ground state.", "The magnetic order is undecided, since the lowest states are too close to rank with confidence.", "The gap depends on the order: in r²SCAN+U and on the same k-points, another state, with opposed spins and no net moment, has a gap that is 0.14 eV wider."]}, "run_times": {"this_property": ["r²SCAN+U single point, 12 runs (16 atoms, spin-polarised): from 35 s (30 k-points) to 76 s (40 k-points) on 4 vCPUs (Intel Xeon), summing to 11 min.", "r²SCAN+U single point, 4 runs (32 atoms, spin-polarised): from 42 s (18 k-points) to 59 s (24 k-points) on 16 vCPUs (Intel Xeon), summing to 3.3 min.", "UppASD, classical Heisenberg Monte Carlo temperature scan with the model's ground state (1 spin and 2 couplings per cell, supercells of some thousands of spins): 62 s on 16 vCPUs (AMD EPYC).", "Together these used 1.9 vCPU-hours."]}}